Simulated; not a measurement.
{"step": "Co(CH2CHCH2)(CO)3* → Co(CO)3* + CH2CHCH2*", "face": "CoSi(100)", "about": "Part of a network of reactions for the thermal atomic layer deposition of CoSi on itself. The slab was cut from the crystal at rev-vdW-DF2's lattice (a = 4.419 Å), and is 7.5 Å thick, with its lowest 50% of atoms held and Co and Si outermost. In rev-vdW-DF2 it had the lowest surface energy, by only 1 to 3%, of 29 endings of 6 low-index faces that aren't polar, each in its smallest cell, at chemical potentials midway between those of the film's equilibria with its two neighbouring solids. In rev-vdW-DF2's tests of this slab with Cl, CO and an adatom, a finer k-mesh than the energies' moved an energy of adsorption by up to 0.008 eV (0.5%), a wider cell (where the site was the same) by 0.005 eV (0.3%), and more held layers by 0.01 eV (0.7%), where the percentages are of those energies' mean size. The clean slab has no moment in rev-vdW-DF2, but r²SCAN+rVV10 has a magnetic state that is 20 meV an atom lower, which isn't used.", "method": "Plane-wave PAW DFT in our DFT code. rev-vdW-DF2 made the structures and vibrations, from starts that learned potentials proposed, and r²SCAN+rVV10, optB88-vdW and RPBE are single points on those structures. optB88-vdW is close kin to rev-vdW-DF2, so their agreement shows little, and RPBE has no dispersion, so it binds large fragments too weakly. A star marks what is adsorbed. Each fragment is alone in its cell on a clean face, where a film that grows is crowded and rough. Energies are electronic, with no zero-point energy unless they say so. The slab is Co64Si64, with its lowest 64 atoms held, in a cell of 1.56 nm² by 25 Å, with a dipole correction. Its k-mesh is 2×2 shifted for structures and 2×2 shifted for energies, which are extrapolated from a Gaussian smearing of 0.2 eV. Each energy had a search for lower electronic states. rev-vdW-DF2's also tested for a magnet, and the other methods have spin only where it found one. Wavenumbers are with the slab held still, so by the reduced mass the stretch of a bond to one of its atoms is too low, by up to about half where that atom is much the lighter. Reactants and products are each at their lowest found, and apart, from runs that aren't among those timed here. For a metal complex that any cycle doses, a whole silane, H2, O2, O3 and N2O, that is only among the forms in which it lands from the gas. Free molecules and solids were relaxed in rev-vdW-DF2 too, in cells and meshes of their own, and each method has one cutoff for them and the slab. Atoms count as bonded within 1.22 times the sum of their covalent radii plus 0.1 Å, and hollows of different stacking aren't told apart.", "search": "The learned potential PET-MAD began 32 scans, and refined the lowest, which it also tried at 24 other places. Another learned potential climbed from 32 copies of the lowest tops. DFT tried 3 of the lowest paths, and a lower one may exist. Moves between sites and conformers are taken to be faster than the step. One calculator jumped between all these structures, which is the likely cause of any warning on its trajectory's energy.", "known_errors": ["Against 15 barriers of small molecules on Ru, Rh, Ir and NiAl, derived from measurements (three are those of functionals that match molecular beams, one of them RPBE), the mean absolute error was 0.41 eV (46% of the mean size) in rev-vdW-DF2, 0.50 (55%) in r²SCAN+rVV10, 0.35 (39%) in optB88-vdW and 0.16 (18%) in RPBE. On average rev-vdW-DF2 put the 7 from the gas 0.56 eV (77%) too low, the 5 splittings on the surface 0.29 eV (31%) too low and the 3 recombinations 0.28 eV (22%) too high. In rev-vdW-DF2, 29 differences between them of over 0.2 eV (0.87 on average) were 58% off, and 86% had the right sign. So rev-vdW-DF2 missed our pass mark (0.2 eV and 25%, with differences under 50% off and 85% right in sign). RPBE met it. Trends between faces are barely tested. No measured case had a halogen, a precursor or a large ligand, or was on Mo or a silicide.", "In all 26 whole reactions that were checked against tabulated enthalpies (of metal halides, carbonyls and RuO₄), all four methods put the way from the gaseous precursor to the film too far uphill, by a mean 1.6 to 1.9 eV a molecule (47% to 57% of the mean size). Their spread doesn't show this error, and how it's shared among the steps is unknown.", "A random 162 steps were searched again on PET-MAD alone, about three times as hard and from another seed. In rev-vdW-DF2 its top was over 0.1 eV lower (about 14% of a typical barrier) in 24, and that much higher in 11. Only 10 of the lower ones were converged saddles that lead to the products, and those were at most 0.5 eV lower.", "As a test of the program alone, VASP made r²SCAN+rVV10 single points on the same structures for 1099 steps of smaller fragments without spin. Its barriers differed from our DFT code's by a mean 0.004 eV (0.6% of their mean size), and by at most 0.03."], "outcome": "The top is a saddle that was converged on DFT's forces, with a negative curvature along its mode. DFT relaxations from its two sides gave the structures before and after it. Those could stop at 0.05 eV/Å, so either may be a shelf and no true minimum.", "top_above_the_reactants_eV": {"rev-vdW-DF2": 1.17, "r²SCAN+rVV10": 1.34, "optB88-vdW": 1.11, "RPBE": 1.1, "range": "0.24 eV, 20% of their mean size (0.23 eV without RPBE)"}, "top_above_the_free_molecule_eV": {"rev-vdW-DF2": -0.84, "r²SCAN+rVV10": -1.0, "optB88-vdW": -0.83, "RPBE": 0.93, "range": "1.93 eV, 214% of their mean size (0.17 eV without RPBE)", "signs": "differ, but only by RPBE's"}, "reaction_energy_eV": {"rev-vdW-DF2": -1.66, "r²SCAN+rVV10": -1.7, "optB88-vdW": -1.68, "RPBE": -1.93, "range": "0.27 eV, 15% of their mean size (0.04 eV without RPBE)", "signs": "agree"}, "rates": {"about": "By transition-state theory, at kT/h over the highest in free energy of the top and the two sides, with no tunnelling, diffusion or count of equivalent paths. Where two fragments meet, a constant is per site, and is to be multiplied by both coverages. The adsorbate's atoms vibrate harmonically on a rigid slab, with imaginary modes and those under 50 cm⁻¹ raised to that, which understates the entropy of what is loosely bound.", "°C": [200, 300, 400], "forward": {"rev-vdW-DF2_zero_point_change_to_the_top_eV": -0.07, "rev-vdW-DF2_prefactor_over_the_top_at_300_°C_per_s": "2.4e+13", "log10_rate_constant_per_s": {"rev-vdW-DF2": [1.6, 3.7, 5.2], "r²SCAN+rVV10": [-0.2, 2.2, 4.0], "optB88-vdW": [2.2, 4.2, 5.7], "RPBE": [2.4, 4.4, 5.8], "range": [2.6, 2.2, 1.8], "range_without_RPBE": [2.4, 2.0, 1.7]}}, "backward": {"rev-vdW-DF2_zero_point_change_to_the_top_eV": -0.04, "rev-vdW-DF2_prefactor_over_the_top_at_300_°C_per_s": "5.6e+12", "log10_rate_constant_per_s": {"rev-vdW-DF2": [-17.0, -11.8, -8.1], "r²SCAN+rVV10": [-19.2, -13.6, -9.7], "optB88-vdW": [-16.6, -11.4, -7.8], "RPBE": [-19.1, -13.5, -9.5], "range": [2.6, 2.2, 1.9], "range_without_RPBE": [2.6, 2.2, 1.9]}}, "from_the_gas": {"about": "Of an ideal gas that is trapped at every collision, and then either leaves or takes this step, on 15 sites a nm².", "collisions_per_site_and_s_at_10_Pa": [6000.0, 5400.0, 5000.0], "log10_chance_per_collision": {"rev-vdW-DF2": [0.0, 0.0, -0.1], "r²SCAN+rVV10": [0.0, 0.0, 0.0], "optB88-vdW": [0.0, 0.0, -0.2], "RPBE": [-15.8, -14.1, -12.8], "range": [15.8, 14.1, 12.8], "range_without_RPBE": [0.0, 0.0, 0.2]}}}, "in_rev-vdW-DF2": {"apart": {"Co(CH2CHCH2)(CO)3*": "Co to 2 Co and 1 Si; C to 1 Co (×2); C to 1 Co and 1 Si; O to 1 Si", "Co(CO)3*": "Co to 3 Co and 1 Si; C to 1 Co (×2)", "CH2CHCH2*": "C to 1 Si; C to 1 Co (×2)"}, "along_the_path": {"before": {"eV_against_the_top_on_the_structures_mesh": -1.14, "parting_Co1–C7_Å": 2.04, "bonded": "Co to 2 Co and 1 Si; C to 1 Co (×2); C to 1 Co and 1 Si; O to 1 Si"}, "top": {"eV_against_the_top_on_the_structures_mesh": 0.0, "parting_Co1–C7_Å": 3.0, "bonded": "Co to 2 Co and 1 Si; C to 1 Co (×2); C to 1 Co and 1 Si; O to 1 Si"}, "after": {"eV_against_the_top_on_the_structures_mesh": -1.2, "parting_Co1–C7_Å": 4.39, "bonded": "Co to 2 Co and 1 Si; C to 1 Si; C to 1 Co and 1 Si; O to 1 Si; C to 1 Co"}}, "at_the_top": {"bonds_to_the_slab_Å": {"Co1–Si(s)": [2.13], "Co1–Co(s)": [2.51, 2.58], "C2–Co(s)": [2.12], "C10–Co(s)": [1.94], "C10–Si(s)": [2.31], "O11–Si(s)": [1.86], "C14–Co(s)": [1.89]}, "own_bonds_Å": {"C2–C5": 1.44, "C5–C7": 1.36, "Co1–C10": 1.78, "C10–O11": 1.27, "Co1–C12": 1.79, "C12–O13": 1.16, "Co1–C14": 1.91, "C14–O15": 1.18}, "bader_charge_e": -1.37, "bader_charges_e": {"Co1": 0.23, "C2": -0.17, "C5": -0.02, "C7": -0.06, "C10": 0.37, "O11": -1.28, "C12": 0.88, "O13": -1.12, "C14": 0.75, "O15": -1.09}, "work_function_eV": {"clean": 4.79, "with_it": 5.01}, "d_band_centre_of_the_bonded_atoms_when_clean_eV": -1.15, "largest_move_of_a_slab_atom_Å": 0.31, "wavenumbers_cm-1": "199i 47 54 68 92 104 122 129 150 157 205 215 249 279 328 342 366 372 404 410 425 453 480 481 555 660 728 874 936 938 1003 1024 1182 1262 1368 1376 1433 1529 1815 1955 2948 3012 3032 3063 3152", "structure_Å": "Co1 0.00 0.00 1.67; C2 -1.97 3.02 1.97; H3 -2.75 3.78 1.93; H4 -0.98 3.51 2.00; C5 -2.15 2.05 3.02; H6 -3.14 1.60 3.14; C7 -1.15 1.67 3.87; H8 -1.34 0.98 4.70; H9 -0.17 2.14 3.84; C10 0.83 1.53 1.33; O11 1.58 2.46 1.78; C12 -1.08 -0.86 2.81; O13 -1.76 -1.52 3.47; C14 1.56 -1.08 1.88; O15 2.30 -1.28 2.78; Co(s) 0.51 1.20 -0.56; Si(s) -1.19 -0.46 -0.04; Co(s) 1.28 -1.44 0.05; Co(s) -2.03 1.91 0.17; Si(s) 2.25 2.86 0.09"}}, "notes": ["Whatever has over nine atoms other than H is in a wider cell than the rest. Each energy is taken against its own cell's clean slab."], "doubts": ["Some of these results are doubtful; see the notes after them."], "notes_on_the_results": {"doubts": ["Co(CH2CHCH2)(CO)3* has a moment, but r²SCAN+rVV10 would make the whole slab a magnet. So that method ran without spin, and its energy includes rev-vdW-DF2's change with spin, of -0.00 eV."]}, "run_times": ["a search for a fragment's poses with the learned potential PET-MAD (143 atoms): 3,067 s on 16 vCPUs (AMD EPYC).", "a search for a step's saddles with the learned potential PET-MAD (143 atoms): 5,244 s on 16 vCPUs (AMD EPYC).", "rev-vdW-DF2 search for a saddle and its ends in our DFT code, with the learned potential PET-MAD choosing the steps (143 atoms): 5,680 s on 16 vCPUs (AMD EPYC).", "rev-vdW-DF2 relaxation of a slab in our DFT code (128 atoms): 64 s on 16 vCPUs (AMD EPYC).", "rev-vdW-DF2 single point on a slab in our DFT code, with a search for lower electronic states, 3 runs (128 to 143 atoms): 55 to 3,359 s each on 16 vCPUs (AMD EPYC).", "r²SCAN+rVV10 single point on a slab in our DFT code, with a search for lower electronic states, 2 runs (128 to 143 atoms): 196 to 325 s each on 16 vCPUs (AMD EPYC).", "optB88-vdW single point on a slab in our DFT code, with a search for lower electronic states, 2 runs (128 to 143 atoms): 63 to 86 s each on 16 vCPUs (AMD EPYC, Intel Xeon).", "RPBE single point on a slab in our DFT code, with a search for lower electronic states, 2 runs (128 to 143 atoms): 44 to 53 s each on 16 vCPUs (AMD EPYC).", "searches for saddles and their ends with a learned potential, and not DFT (143 atoms): 47 s on one shared H100.", "rev-vdW-DF2 force constants of an adsorbate by finite differences in our DFT code, 3 runs (143 atoms): 1,046 to 1,452 s each on 16 vCPUs (AMD EPYC)."]}